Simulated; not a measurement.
{"formula": "C5H12N8O8", "space_group": "I-4", "property": "orbital make-up of the electronic states", "method": {"name": "r²SCAN+rVV10, with Löwdin's projections of the states", "program": "our DFT code", "known_error": "In our tests on 61 crystals, our DFT code and VASP agreed within 0.05 eV on a centre and 1 point on a share nine times in ten, but another choice of orbitals often changes a share by 10 to 60% of itself, and typically moves a centre by 0.1 eV, or by 0.3 for an early metal's d and 0.7 for a metal's p."}, "notes": ["Our DFT code projects the states on free atoms' orbitals, made orthogonal by Löwdin's method, and our own script averages over energy, so counts and shares are approximate.", "A shell's centre is the mean energy of the middle 80% of its filled states, over all its element's atoms, and its marks are the means around their 10% and 90% points. Its count includes its share of the bonds, so a formally empty shell has one too.", "Energies are from the valence-band top, and states are counted down to −12 eV. A shell may have gaps between its marks, so its centre is a mean and needn't be a level. Weight in a distant band can pull a mark far out, and the centre too.", "The shares of the highest filled and the lowest empty state are means over any states that are degenerate with them. Those within 0.3 eV can differ, since a flatter band nearby can outweigh that state.", "The rest of the states lies in shells that aren't named, such as most elements' outer s, or in no orbital, as between the atoms.", "The remaining notes are on the crystal's structure and ground state.", "In a crystal of molecules, the gap in r²SCAN+rVV10 was typically 35 to 45% narrower than by G₀W₀ in our tests."], "caution": "Some of these results are doubtful; see the notes after them.", "values": {"filled_shells": {"C 2p": {"electrons_per_atom": 2.9, "centre_eV": -4.74, "lower_mark_eV": -8.7, "upper_mark_eV": -1.6}, "H 1s": {"electrons_per_atom": 0.6, "centre_eV": -5.64, "lower_mark_eV": -10.1, "upper_mark_eV": -2.3}, "O 2p": {"electrons_per_atom": 4.4, "centre_eV": -2.7, "lower_mark_eV": -7.9, "upper_mark_eV": -0.4}, "N 2p": {"electrons_per_atom": 2.6, "centre_eV": -5.87, "lower_mark_eV": -9.7, "upper_mark_eV": -0.4}}, "shares_within_0.3_eV_of_the_valence_band_top_percent": {"O 2p": 45, "N 2p": 36, "C 2p": 14, "H 1s": 4, "the rest": 1}, "shares_within_0.3_eV_of_the_conduction_band_bottom_percent": {"N 2p": 51, "O 2p": 41, "H 1s": 2, "C 2p": 1, "the rest": 5}, "shares_of_the_highest_filled_state_percent": {"N 2p": 47, "O 2p": 29, "C 2p": 19, "H 1s": 4, "the rest": 1}, "shares_of_the_lowest_empty_state_percent": {"N 2p": 50, "O 2p": 40, "H 1s": 2, "C 2p": 2, "the rest": 6}}, "structure": {"cell": {"a": 9.562, "c": 5.993}, "sites": [["C", "2a", 0, 0, 0], ["C", "8g", 0.0188, 0.1265, 0.1557], ["H", "8g", 0.0486, 0.6829, 0.9879], ["H", "8g", 0.0728, 0.8646, 0.2635], ["H", "8g", 0.1099, 0.1118, 0.2628], ["O", "8g", 0.0593, 0.6581, 0.5638], ["O", "8g", 0.2352, 0.2461, 0.5556], ["N", "8g", 0.0337, 0.2599, 0.0438], ["N", "8g", 0.1573, 0.3206, 0.0101]], "relaxed_in": "r²SCAN+rVV10", "starting_structure": "a measured one from the Crystallography Open Database"}, "ground_state": {"method": "r²SCAN+rVV10", "program": "our DFT code", "energy_above_hull_meV_per_atom": 570, "magnetic_order": "none"}, "notes_on_the_results": {"notes": ["What a shell has below the lowest energy that is counted, as in the 2s bands of N, O and F, is left out, so its count can be short. That limit may run through a band here, so the marks and centres of H 1s may depend on it.", "The remaining notes are on the crystal's structure and ground state.", "Its volume ends 7% smaller than in the measured structure from which it began. The calculation leaves out thermal and zero-point expansion."]}, "run_times": {"this_property": ["Our DFT code, r²SCAN+rVV10 single point with density of states (33 atoms, 5×5×5 k-mesh, 11×11×11 k-mesh for the density of states): 47 s on 16 vCPUs (AMD EPYC)."]}}